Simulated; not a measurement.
{"formula": "KB5O7(OH)2·H2O", "space_group": "P2_1/c", "property": "surface energy and band edges", "of": {"face": "(1 0 0)", "termination": "H, with O2H at 0.92 Å beneath it as cut"}, "method": {"name": "r²SCAN+rVV10 on a slab, with HSE06 for the band edges that are marked so", "program": "dft", "known_error": "In our tests on ten faces, ionisation energies were on average 0.4 eV off in HSE06 and 0.8 in r²SCAN, and up to 1.1 and 1.7 too low (MgO), and seven faces' affinities 0.3 and 0.4 eV off on average, and up to 0.9 and 1.2; the surface energy is untested."}, "notes": ["The band edges are the crystal's own, and leave out the face's states in the gap.", "Layers, chains or molecules can stay where the learned potential left them, with forces under the limit, so the outer atoms' moves are unsure.", "The cut isn't flat, but goes round some atoms.", "The cut breaks only hydrogen bonds, 9.6 H···O (1.74 to 1.78 Å) per nm², for the two new faces together.", "The slab is bare and stoichiometric. A learned potential (PET-OMat) chose its cut and starting positions, from which r²SCAN+rVV10 relaxed it, with its middle held. A reconstruction may have been missed.", "The remaining notes are on the crystal's structure and ground state.", "The gap in r²SCAN+rVV10 is typically 20 to 30% too narrow, by our tests."], "caution": "Some of these results are doubtful; see the notes after them.", "values": {"surface_energy_J_per_m2": 0.31, "cleavage_energy_meV_per_A2": 38.4, "ionisation_energy_eV": 7.34, "electron_affinity_eV": 0.5, "ionisation_energy_hse06_eV": 8.2, "electron_affinity_hse06_eV": 0.04, "gap_at_face_eV": 6.54, "empty_surface_states_below_conduction_bottom_eV": 0.3, "tensile_surface_stress_averaged_over_directions_N_per_m": 0.1, "outer_atoms_move_out_from_slab_middle_A": {"H": -0.16}}, "structure": {"cell": {"a": 9.415, "b": 7.384, "c": 11.275, "beta": 97.55}, "sites": [["K", "4e", 0.1705, 0.068, 0.2331], ["H", "4e", 0.4057, 0.1784, 0.4848], ["H", "4e", 0.4071, 0.6925, 0.78], ["H", "4e", 0.4431, 0.6572, 0.6071], ["H", "4e", 0.4596, 0.0664, 0.7238], ["B", "4e", 0.068, 0.6917, 0.0656], ["B", "4e", 0.1329, 0.0921, 0.9281], ["B", "4e", 0.2041, 0.5497, 0.2451], ["B", "4e", 0.2485, 0.0242, 0.5372], ["B", "4e", 0.3297, 0.6133, 0.4501], ["O", "4e", 0.042, 0.1981, 0.986], ["O", "4e", 0.1062, 0.6854, 0.1851], ["O", "4e", 0.1202, 0.0775, 0.8081], ["O", "4e", 0.1387, 0.5909, 0.9884], ["O", "4e", 0.2358, -0.0021, 1.0023], ["O", "4e", 0.2776, 0.05, 0.6574], ["O", "4e", 0.3134, 0.6385, 0.33], ["O", "4e", 0.3189, 0.1098, 0.4557], ["O", "4e", 0.4377, 0.6975, 0.5208], ["O", "4e", 0.4432, 0.5895, 0.7371]], "relaxed_in": "r²SCAN+rVV10", "starting_structure": "a measured one from the Crystallography Open Database", "slab": {"atoms": 240, "thickness_A": 28.0, "surface_cell": {"a": 7.38, "b": 11.28, "gamma": 90.0}}}, "ground_state": {"method": "r²SCAN+rVV10", "program": "dft", "energy_above_hull_meV_per_atom": 0, "magnetic_order": "none"}, "notes_on_the_results": {"notes": ["The lowest of the face's empty states lies only 0.80 eV under the vacuum level, and so may reach well outside the face.", "The gap is wider than any in our tests, so the band edges may be off by more than in those."]}, "run_times": {"this_property": ["The learned potential PET-OMat, first guess at the structure, which DFT may not use (80 atoms): 33 s on 4 vCPUs (AMD EPYC).", "The learned potential PET-OMat, screening and relaxations of candidate slabs, 5 runs: from 9 s (at most 128 atoms) to 18 min (at most 200 atoms, 7 faces) on 16 vCPUs, summing to 42 min.", "r²SCAN+rVV10 relaxation in a fixed cell, 6 runs (cell with vacuum): from 62 s (240 atoms, 6 k-points, 6 steps) to 2.6 min (240 atoms, 4 k-points, 6 steps) on 16 vCPUs, summing to 9.7 min.", "r²SCAN+rVV10 single point, 12 runs: from 9 s (80 atoms, 20 k-points) to 2.0 min (240 atoms, 4 k-points, cell with vacuum) on 16 vCPUs, summing to 8.4 min.", "r²SCAN+rVV10 single point with band energies, 5 runs: from 6 s (80 atoms, 8 k-points, bands at 1 k-point) to 1.7 min (240 atoms, 4 k-points, bands at 14 k-points, cell with vacuum) on 16 vCPUs (AMD EPYC), summing to 4.4 min.", "HSE06 single point (80 atoms, 8 k-points): 24 s on 32 vCPUs (AMD EPYC).", "HSE06 single point, 3 runs (4 k-points, cell with vacuum): from 88 s (80 atoms) to 4.9 min (160 atoms) on 16 vCPUs, summing to 10 min.", "Together these used 20 vCPU-hours.", "These runs were for 3 cuts of its faces together."]}}